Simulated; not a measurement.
{"formula": "Ba3Nb16O23", "space_group": "Cmmm", "property": "relaxed structure and formation energy", "method": {"name": "r²SCAN", "program": "dft", "known_error": "On oxides and halides in our tests, it missed measured formation enthalpies by 0.07 eV per atom and volumes by 1% on average. Its competing phases and elements may have used one too. Put on one zero, their energies agreed within 0.13 meV per atom in nine of ten, but about one magnetic run in fifty ended in another state."}, "notes": ["A learned potential took the relaxation's first steps, and DFT finished it. No distortion of lower symmetry was looked for, except any that an order of spins or orbitals brings, so the crystal may be unstable against one.", "The hull is built from a list of measured and predicted phases of these elements, in the same method. Most of those were relaxed by a learned potential and then loosely by DFT, which in a few left the potential's cell as it was.", "In our tests the cohesive energies of 22 transition metals missed by 0.4 eV per atom on average, and a compound carries its elements' errors in proportion.", "The states at the Fermi level are averaged over about 0.1 eV.", "A label such as Ba1 counts that element's sites, in the structure's order.", "The formation energy is relative to bcc Ba, bcc Nb and O₂ molecules.", "Our list of phases has no other structure of this formula, so none was compared."], "values": {"formation_energy_eV_per_atom": -2.629, "energy_above_hull_meV_per_atom": 0, "cohesive_energy_eV_per_atom": 6.78, "band_gap_eV": 0.0, "states_at_fermi_level_per_eV_per_atom": 0.17, "unenhanced_sommerfeld_coefficient_mJ_per_K2_per_mol_of_atoms": 0.39, "density_g_per_cm3": 6.9, "volume_Å3_per_atom": 12.99, "magnetic_order": "none", "dimensions_of_bonding": 3, "is_polar": false, "nearest_neighbours_Å": {"Nb–O": 2.05, "Ba–O": 2.88}, "neighbours": {"Ba1 and Ba2": "12 O at 2.88 to 3.00 Å [BaO₁₂ cuboctahedron]", "Nb1, Nb2 and Nb3": "4 O at 2.05 to 2.16 Å and 8 Nb at 2.86 to 3.02 Å", "Nb4 and Nb5": "5 O at 2.07 to 2.20 Å and 4 Nb at 2.85 to 2.90 Å [NbO₅ square pyramid]", "O1 and O4": "4 Nb at 2.09 to 2.16 Å", "O2": "4 Nb (2 at 2.09 and 2 at 2.13 Å)", "O3 and O6": "3 Nb at 2.09 to 2.12 Å and 2 Ba at 2.88 to 2.92 Å", "O5": "2 Nb at 2.11 Å (177° apart) and 4 Ba (2 at 2.92 and 2 at 3.00 Å)", "O7": "3 Nb (1 at 2.05 and 2 at 2.09 Å) and 1 Ba at 2.89 Å", "O8": "3 Nb at 2.09 Å and 2 Ba at 2.90 and 2.94 Å", "O9": "3 Nb (1 at 2.07, 1 at 2.08 and 1 at 2.20 Å) and 2 Ba at 2.94 Å"}, "shortest_distances_of_other_pairs_Å": {"Ba–Nb": 3.63}, "lowest_mixture_of_other_formulas": [{"formula": "BaNb7O9", "space_group": "P4/mmm", "share_of_atoms": 0.405, "formation_energy_eV_per_atom": -2.515, "structure_is_from": "the Materials Project"}, {"formula": "BaNb5O8", "space_group": "P4/m", "share_of_atoms": 0.333, "formation_energy_eV_per_atom": -2.719, "structure_is_from": "the Materials Project"}, {"formula": "BaNb4O6", "space_group": "P4/mmm", "share_of_atoms": 0.262, "formation_energy_eV_per_atom": -2.667, "structure_is_from": "the Materials Project"}], "energy_above_that_mixture_meV_per_atom": -6}, "structure": {"cell": {"a": 12.492, "b": 20.965, "c": 4.167}, "sites": [["Ba", "2a", 0, 0, 0], ["Ba", "4i", 0, 0.201, 0], ["Nb", "4h", 0.3274, 0, 0.5], ["Nb", "4j", 0, 0.3989, 0.5], ["Nb", "8p", 0.1711, 0.3983, 0], ["Nb", "8q", 0.1667, 0.3048, 0.5], ["Nb", "8q", 0.169, 0.101, 0.5], ["O", "2c", 0.5, 0, 0.5], ["O", "4g", 0.334, 0, 0], ["O", "4h", 0.1596, 0, 0.5], ["O", "4i", 0, 0.4035, 0], ["O", "4j", 0, 0.1032, 0.5], ["O", "4j", 0, 0.2988, 0.5], ["O", "8p", 0.1598, 0.3005, 0], ["O", "8p", 0.1615, 0.0993, 0], ["O", "8q", 0.1665, 0.1996, 0.5]], "relaxed_in": "r²SCAN", "before_relaxation": {"source": "a calculated one from the Materials Project", "space_group": "Cmmm", "cell": {"a": 12.575, "b": 21.131, "c": 4.201}, "sites": [["Ba", "2a", 0, 0, 0], ["Ba", "4i", 0, 0.2011, 0], ["Nb", "4h", 0.3273, 0, 0.5], ["Nb", "4j", 0, 0.3987, 0.5], ["Nb", "8p", 0.1709, 0.3984, 0], ["Nb", "8q", 0.1672, 0.305, 0.5], ["Nb", "8q", 0.1693, 0.1011, 0.5], ["O", "2c", 0.5, 0, 0.5], ["O", "4g", 0.3345, 0, 0], ["O", "4h", 0.1594, 0, 0.5], ["O", "4i", 0, 0.4035, 0], ["O", "4j", 0, 0.103, 0.5], ["O", "4j", 0, 0.2986, 0.5], ["O", "8p", 0.1599, 0.3004, 0], ["O", "8p", 0.1613, 0.0991, 0], ["O", "8q", 0.1659, 0.1997, 0.5]]}}, "notes_on_the_results": {"notes": ["Through its 12 O, Ba1 shares faces with 4 Ba and 8 Nb, and corners with 4 Ba and 8 Nb. Through its 12 O, Ba2 shares faces with 3 Ba and 8 Nb, and corners with 2 Ba and 10 Nb. Through its 4 to 5 O, each Nb shares faces with 0 to 4 Ba, an edge with 0 to 1 Nb, and corners with 0 to 3 Ba and 8 to 11 Nb (Nb–O–Nb 87 to 180°).", "The relaxed crystal is itself among the listed phases, one from the Materials Project, and the Materials Project or the COD lists a sample in its space group.", "No lower state came from starting with parallel or opposed spins."]}, "run_times": {"relaxation_and_ground_state": ["The learned potential PET-MAD, first guess at the structure, which DFT may not use (42 atoms): 27 s on 4 vCPUs (Intel Xeon).", "r²SCAN single point, 15 runs (42 atoms): from 20 s (40 k-points, light settings) to 2.9 min (40 k-points, spin-polarised, light settings) on 4 vCPUs, summing to 18 min.", "r²SCAN single point (42 atoms, 40 k-points, spin-polarised, light settings): 4 s on one H100 GPU.", "r²SCAN single point (84 atoms, 30 k-points, spin-polarised, light settings): 47 s on 16 vCPUs (Intel Xeon 6975P-C).", "r²SCAN relaxation (42 atoms, 81 k-points, 6 steps): 4 s on one H100 GPU.", "r²SCAN single point with band energies (42 atoms, 80 k-points, bands at 80 k-points): 6.0 min on 4 vCPUs (AMD EPYC 7R43).", "Together these used 1.9 vCPU-hours and 8 s of an H100."]}}